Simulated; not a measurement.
{"formula": "BaAcCrO4", "space_group": "I4mm", "property": "effective masses", "method": {"name": "r²SCAN+U without spin–orbit coupling or phonons, as the bare bands' conductivity masses, averaged over each edge's carriers at 300 K", "program": "The DFT code and BoltzTraP2 26.3.1"}, "notes": ["A carrier's mass is the harmonic mean over directions.", "The distance to the next band is the least at one k-point, among the states within 0.1 eV of the edge.", "Spin–orbit coupling on its heavy atoms can change the masses markedly.", "The moments are held in their order, which a real crystal may have lost at 300 K. Another order, even of nearly the same energy, can halve or double a heavy mass.", "These masses can depend strongly on the U, and with the same U two codes differed by a quarter in one of our tests. Real carriers in such a crystal may hop as small polarons, which are left out.", "The remaining notes are on the crystal's structure and ground state.", "In our tests on oxides, the gap in r²SCAN with a U missed measured ones by 0.5 eV on average, and was about as often too wide as too narrow.", "r²SCAN+U can choose the wrong magnetic order, or give one to a crystal that really has none."], "caution": "Some of these results are doubtful; see the notes after them.", "values": {"electron_mass_mₑ": 0.56, "electron_masses_by_direction_mₑ": {"in the ab plane": 0.48, "along c": 0.82}, "electron_density_of_states_mass_mₑ": 0.56, "effective_density_of_conduction_states_at_300_K_per_cm3": 1.1e+19, "distance_to_the_next_conduction_band_of_its_spin_eV": 0.19, "hole_mass_mₑ": 5.4, "hole_masses_by_direction_mₑ": {"in the ab plane": 3.9, "along c": 23}, "hole_density_of_states_mass_mₑ": 9.7, "effective_density_of_valence_states_at_300_K_per_cm3": 7.6e+20, "distance_to_the_next_valence_band_of_its_spin_eV": 0.0}, "structure": {"cell": {"a": 3.97, "c": 13.023}, "sites": [["Ba", "2a", 0, 0, 0], ["Cr", "2a", 0, 0, 0.3598], ["Ac", "2a", 0, 0, 0.7182], ["O", "2a", 0, 0, 0.2016], ["O", "2a", 0, 0, 0.5209], ["O", "4b", 0, 0.5, 0.3501]], "relaxed_in": "r²SCAN+U (U = 1 eV on Cr)", "starting_structure": "a calculated one from the Alexandria database"}, "ground_state": {"method": "r²SCAN+U", "program": "dft", "energy_above_hull_meV_per_atom": 0, "magnetic_order": "antiferromagnetic"}, "notes_on_the_results": {"notes": ["The magnetic cell is twice as large as the crystal's primitive cell. That folds the bands, so the next band can be the same one, brought from another wavevector."], "on_the_method": {"known_error": "We have no test on magnets or on bands as narrow as its holes', whose masses depend strongly on the functional and the U, and whose real carriers often hop as small polarons."}}, "run_times": {"this_property": ["r²SCAN+U single point with band energies, 6 runs (14 atoms, 200 k-points, spin-polarised): from 33 s (bands at 21 k-points) to 3.0 min (bands at 320 k-points) on 16 vCPUs (Intel Xeon), summing to 11 min.", "BoltzTraP2, band interpolation and Boltzmann transport (14 atoms, 10 bands, 496 irreducible k-points): 21 s on 4 vCPUs (AMD EPYC).", "Together these used 2.8 vCPU-hours."]}}